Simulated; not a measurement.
{"step": "CCCC* → 2 C2*", "face": "NiSi₂(111)", "about": "Part of a survey of atoms and small clusters of C, B, Si and P, some with N or O, which a precursor or co-reactant might leave in the thermal atomic layer deposition of NiSi2 on itself. The slab was cut from the crystal at rev-vdW-DF2's lattice (a = 5.437 Å), and is 10.9 Å thick, with its lowest 50% of atoms held and Si outermost. In rev-vdW-DF2 it had the lowest surface energy of 18 endings of 9 low-index faces that aren't polar, each in its smallest cell, at chemical potentials midway between those of the film's equilibria with its two neighbouring solids. In rev-vdW-DF2's tests of this slab with Cl, CO and an adatom, a finer k-mesh than the energies' moved an energy of adsorption by up to 0.02 eV (2.5%), a wider cell (where the site was the same) by 0.009 eV (1.1%), and more held layers by 0.01 eV (1.2%), where the percentages are of those energies' mean size.", "method": "Plane-wave PAW DFT in our DFT code. rev-vdW-DF2 made the structures and vibrations, from starts that learned potentials proposed, and r²SCAN+rVV10, optB88-vdW and RPBE are single points on those structures. optB88-vdW is close kin to rev-vdW-DF2, so their agreement shows little, and RPBE has no dispersion, so it binds large fragments too weakly. A star marks what is adsorbed. Each fragment is alone in its cell on a clean face, where a film that grows is crowded and rough. Energies are electronic, with no zero-point energy unless they say so. The slab is Ni36Si72, with its lowest 54 atoms held, in a cell of 1.15 nm² by 25 Å, with a dipole correction. Its k-mesh is 2×2 shifted for structures and 3×3 shifted for energies, which are extrapolated from a Gaussian smearing of 0.2 eV. Each energy had a search for lower electronic states. rev-vdW-DF2's also tested for a magnet, and the other methods have spin only where it found one. Wavenumbers are with the slab held still, so by the reduced mass the stretch of a bond to one of its atoms is too low, by up to about half where that atom is much the lighter. Reactants and products are each at their lowest found, and apart, from runs that aren't among those timed here. Atoms count as bonded within 1.22 times the sum of their covalent radii plus 0.1 Å, and hollows of different stacking aren't told apart.", "search": "The learned potential PET-MAD began 18 scans and 40 guesses with the bonds half made, and refined the lowest, which it also tried at 24 other places. Another learned potential climbed from 32 copies of the lowest tops. DFT tried 1 of the lowest paths, and a lower one may exist. Moves between sites and conformers are taken to be faster than the step. One calculator jumped between all these structures, which is the likely cause of any warning on its trajectory's energy.", "known_errors": ["Against 15 barriers of small molecules on Ru, Rh, Ir and NiAl, derived from measurements (three are those of functionals that match molecular beams, one of them RPBE), the mean absolute error was 0.41 eV (46% of the mean size) in rev-vdW-DF2, 0.50 (55%) in r²SCAN+rVV10, 0.35 (39%) in optB88-vdW and 0.16 (18%) in RPBE. On average rev-vdW-DF2 put the 7 from the gas 0.56 eV (77%) too low, the 5 splittings on the surface 0.29 eV (31%) too low and the 3 recombinations 0.28 eV (22%) too high. In rev-vdW-DF2, 29 differences between them of over 0.2 eV (0.87 on average) were 58% off, and 86% had the right sign. So rev-vdW-DF2 missed our pass mark (0.2 eV and 25%, with differences under 50% off and 85% right in sign). RPBE met it. Trends between faces are barely tested. No measured case had a halogen, a precursor or a large ligand, or was on Mo or a silicide.", "No measured case had B, Si, P, a bare cluster or a C–C scission, and the error in an energy of formation grows with each atom.", "A random 162 steps were searched again on PET-MAD alone, about three times as hard and from another seed. In rev-vdW-DF2 its top was over 0.1 eV lower (about 14% of a typical barrier) in 24, and that much higher in 11. Only 10 of the lower ones were converged saddles that lead to the products, and those were at most 0.5 eV lower.", "As a test of the program alone, VASP made r²SCAN+rVV10 single points on the same structures for 1099 steps of smaller fragments without spin. Its barriers differed from our DFT code's by a mean 0.004 eV (0.6% of their mean size), and by at most 0.03."], "outcome": "The top is a saddle that was converged on DFT's forces, with a negative curvature along its mode. DFT relaxations from its two sides gave the structures before and after it. Those could stop at 0.05 eV/Å, so either may be a shelf and no true minimum.", "top_above_the_reactants_eV": {"rev-vdW-DF2": 0.78, "r²SCAN+rVV10": 0.75, "optB88-vdW": 0.73, "RPBE": 0.76, "range": "0.05 eV, 7% of their mean size (0.05 eV without RPBE)"}, "reaction_energy_eV": {"rev-vdW-DF2": 0.35, "r²SCAN+rVV10": 0.07, "optB88-vdW": 0.28, "RPBE": 0.26, "range": "0.28 eV, 117% of their mean size (0.28 eV without RPBE)", "signs": "agree"}, "rates": {"about": "By transition-state theory, at kT/h over the highest in free energy of the top and the two sides, with no tunnelling, diffusion or count of equivalent paths. Where two fragments meet, a constant is per site, and is to be multiplied by both coverages. The adsorbate's atoms vibrate harmonically on a rigid slab, with imaginary modes and those under 50 cm⁻¹ raised to that, which understates the entropy of what is loosely bound.", "°C": [200, 300, 400], "forward": {"rev-vdW-DF2_zero_point_change_to_the_top_eV": -0.06, "rev-vdW-DF2_prefactor_over_the_top_at_300_°C_per_s": "1.6e+13", "log10_rate_constant_per_s": {"rev-vdW-DF2": [5.4, 6.8, 7.8], "r²SCAN+rVV10": [5.8, 7.1, 8.1], "optB88-vdW": [6.0, 7.3, 8.2], "RPBE": [5.6, 7.0, 8.0], "range": [0.6, 0.5, 0.4], "range_without_RPBE": [0.6, 0.5, 0.4]}}, "backward": {"rev-vdW-DF2_zero_point_change_to_the_top_eV": -0.02, "rev-vdW-DF2_prefactor_over_the_top_at_300_°C_per_s": "2.5e+12", "log10_rate_constant_per_s": {"rev-vdW-DF2": [8.0, 8.8, 9.3], "r²SCAN+rVV10": [5.4, 6.6, 7.5], "optB88-vdW": [7.8, 8.6, 9.2], "RPBE": [7.2, 8.1, 8.8], "range": [2.6, 2.2, 1.8], "range_without_RPBE": [2.6, 2.2, 1.8]}}}, "in_rev-vdW-DF2": {"apart": {"CCCC*": "C to 1 Ni and 2 Si (×2); C to 1 Si; C to 1 Ni and 1 Si", "C2*": "C to 1 Ni and 1 Si (×2)"}, "along_the_path": {"before": {"eV_against_the_top_on_the_structures_mesh": -0.76, "parting_C2–C3_Å": 1.5, "bonded": "C to 1 Ni and 2 Si (×2); C to 1 Si; C to 1 Ni and 1 Si"}, "top": {"eV_against_the_top_on_the_structures_mesh": 0.0, "parting_C2–C3_Å": 2.2, "bonded": "C to 1 Ni and 2 Si (×2); C to 1 Si; C to 1 Ni and 1 Si"}, "after": {"eV_against_the_top_on_the_structures_mesh": -0.31, "parting_C2–C3_Å": 3.08, "bonded": "C to 1 Ni and 2 Si; C to 1 Ni and 1 Si (×3)"}}, "at_the_top": {"bonds_to_the_slab_Å": {"C1–Si(s)": [1.91, 1.94], "C1–Ni(s)": [2.08], "C2–Si(s)": [1.87, 2.43], "C2–Ni(s)": [2.07], "C3–Si(s)": [1.86], "C4–Si(s)": [1.84], "C4–Ni(s)": [2.1]}, "own_bonds_Å": {"C1–C2": 1.38, "C3–C4": 1.29}, "bader_charge_e": -3.69, "bader_charges_e": {"C1": -1.26, "C2": -0.81, "C3": -0.8, "C4": -0.83}, "work_function_eV": {"clean": 4.74, "with_it": 4.83}, "d_band_centre_of_the_bonded_atoms_when_clean_eV": -2.67, "largest_move_of_a_slab_atom_Å": 0.95, "wavenumbers_cm-1": "327i 245 308 356 387 421 467 516 592 639 1276 1660", "structure_Å": "C1 0.00 0.00 1.07; C2 -0.79 -1.13 1.07; C3 0.81 -2.63 1.18; C4 0.63 -3.90 1.15; Ni(s) -0.28 -0.65 -0.88; Si(s) 1.61 -1.01 0.69; Si(s) -0.31 1.62 0.10; Si(s) -2.25 -1.75 0.10; Ni(s) 1.57 -3.88 -0.73; Si(s) -0.42 -5.00 0.11"}}, "notes_on_the_results": {"doubts": ["CCCC* moves an atom of the slab by 1.09 Å, so it doesn't simply lie on the face as that was cut.", "The top moves an atom of the slab by 0.95 Å, so it doesn't simply lie on the face as that was cut."]}, "run_times": ["a search for a fragment's poses with the learned potential PET-MAD (112 atoms): 821 s on 16 vCPUs (Intel Xeon).", "a search for a step's saddles with the learned potential PET-MAD (112 atoms): 643 s on 16 vCPUs (Intel Xeon).", "rev-vdW-DF2 search for a saddle and its ends in our DFT code, with the learned potential PET-MAD choosing the steps (112 atoms): 325 s on 16 vCPUs (AMD EPYC).", "rev-vdW-DF2 relaxation of a slab in our DFT code (108 atoms): 33 s on 16 vCPUs (AMD EPYC).", "rev-vdW-DF2 single point on a slab in our DFT code, with a search for lower electronic states, 3 runs (108 to 112 atoms): 17 to 296 s each on 16 vCPUs (AMD EPYC).", "r²SCAN+rVV10 single point on a slab in our DFT code, with a search for lower electronic states, 2 runs (108 to 112 atoms): 141 to 362 s each on 16 vCPUs (AMD EPYC, Intel Xeon).", "optB88-vdW single point on a slab in our DFT code, with a search for lower electronic states, 2 runs (108 to 112 atoms): 29 to 48 s each on 16 vCPUs (AMD EPYC).", "RPBE single point on a slab in our DFT code, with a search for lower electronic states, 2 runs (108 to 112 atoms): 36 to 60 s each on 16 vCPUs (AMD EPYC, Intel Xeon).", "searches for saddles and their ends with a learned potential, and not DFT (112 atoms): 17 s on one shared H100.", "rev-vdW-DF2 force constants of an adsorbate by finite differences in our DFT code (112 atoms): 929 s on 16 vCPUs (Intel Xeon)."]}